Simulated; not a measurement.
{"formula": "LiTaO3", "space_group": "R3c", "property": "a calculation that gave no result", "of": {"calculation": "a core-hole calculation", "settings": {"element": "Ta"}}, "method": {"name": "a core-hole calculation, for the crystal as relaxed in r²SCAN", "program": "VASP 6.6.1"}, "notes": ["The remaining notes are on the crystal's structure and ground state.", "In a wide-gap oxide of Ti, V, Nb, Ta, Mo or W, the gap in r²SCAN is typically 0 to 15% below the measured edge of absorption, by our tests.", "With spin–orbit coupling a gap in r²SCAN is usually too narrow, so it needn't be nearer the real one than the gap without."], "caution": "The crystal's structure or ground state is in some doubt; see the notes after the results.", "structure": {"cell": {"a": 5.137, "c": 13.801}, "sites": [["Li", "6a", 0, 0, 0], ["Ta", "6a", 0, 0, 0.2169], ["O", "18b", 0.0472, 0.3437, 0.2857]], "relaxed_in": "r²SCAN", "starting_structure": "a measured one from the Crystallography Open Database"}, "ground_state": {"method": "r²SCAN", "program": "our DFT code", "energy_above_hull_meV_per_atom": 0, "magnetic_order": "none"}, "notes_on_the_results": {"notes": ["The electrons did not reach self-consistency.", "The remaining notes are on the crystal's structure and ground state.", "Learned potentials relaxed some other structures of this formula and put them higher, and DFT didn't calculate them, so one may still be lower."]}, "run_times": {"this_calculation": ["VASP, r²SCAN ground state with its core levels (10 atoms, 432 k-points): 52 s on 16 vCPUs (Intel Xeon).", "VASP, r²SCAN ΔSCF core-level binding energy from a ground state and a core-hole run, with its SCF unconverged (80 atoms, 9 k-points): 45 min on 16 vCPUs (AMD EPYC).", "Together these used 12 vCPU-hours."]}}